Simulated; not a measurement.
{"formula": "BaWN3", "space_group": "P2_1/c", "property": "electric field gradients and quadrupole couplings", "method": {"name": "r²SCAN", "program": "our DFT code", "known_error": "In our tests on 74 crystals, 83 quadrupole couplings of various elements lay typically 10% from the measured ones, and within 25% four times in five, though small ones can be far off."}, "notes": ["The gradients are for atoms at rest. Vzz is the tensor's principal value of largest size. A coupling is the size of eQVzz/h, for the isotope's tabulated quadrupole moment Q (Stone, IAEA, INDC(NDS)-0833, 2021). A site's number counts its element's sites in the structure's order.", "Spin–orbit coupling is left out, which can move the gradients at and beside W. In our tests it moved some heavy elements' by next to nothing, and Bi's in Bi₂Se₃ by over half.", "We haven't compared a gradient at W with measurement, so the known error doesn't cover it.", "The remaining notes are on the crystal's structure and ground state.", "The gap in r²SCAN is typically 20 to 30% too narrow, by our tests."], "caution": "The crystal's structure or ground state is in some doubt; see the notes after the results.", "structure": {"cell": {"a": 7.603, "b": 5.733, "c": 10.22, "beta": 131.14}, "sites": [["Ba", "4e", 0.21, 0.2392, 0.3698], ["W", "4e", 0.3417, 0.7374, 0.638], ["N", "4e", 0.0825, 0.565, 0.5706], ["N", "4e", 0.2949, 0.7434, 0.9441], ["N", "4e", 0.375, 0.0596, 0.7081]], "relaxed_in": "r²SCAN", "starting_structure": "a calculated one from the Materials Project"}, "values": {"sites": {"Ba": {"Vzz_1e21_V_per_m2": -4.68, "asymmetry": 0.79, "isotope": "137Ba", "quadrupole_coupling_size_MHz": 26.7, "highest_NQR_line_MHz": 14.7}, "W": {"Vzz_1e21_V_per_m2": 28.1, "asymmetry": 0.73}, "N1": {"Vzz_1e21_V_per_m2": 6.13, "asymmetry": 0.66, "Vzz_axis": "towards a neighbouring N", "isotope": "14N", "quadrupole_coupling_size_MHz": 3.03, "highest_NQR_line_MHz": 2.77}, "N2": {"Vzz_1e21_V_per_m2": -3.36, "asymmetry": 0.47, "Vzz_axis": "towards a neighbouring W", "isotope": "14N", "quadrupole_coupling_size_MHz": 1.66, "highest_NQR_line_MHz": 1.44}, "N3": {"Vzz_1e21_V_per_m2": 1.11, "asymmetry": 0.79, "Vzz_axis": "at 40° to its shortest bond (to W)", "isotope": "14N", "quadrupole_coupling_size_MHz": 0.551, "highest_NQR_line_MHz": 0.522}}}, "ground_state": {"method": "r²SCAN", "program": "our DFT code", "energy_above_hull_meV_per_atom": 37, "magnetic_order": "none"}, "notes_on_the_results": {"notes": ["By Löwdin's projections, N1's p orbital along the axis of Vzz holds 1.11 electrons, and the two across it 1.42 each on average; N2's p orbital along the axis of Vzz holds 1.38 electrons, and the two across it 1.32 each on average; N3's p orbital along the axis of Vzz holds 1.38 electrons, and the two across it 1.42 each on average. These counts move charge from anions to cations, so they compare only between sites with like neighbours, and to about 0.03 electron. In our tests such counts followed large changes of a gradient, but not always those of about 10%.", "The remaining notes are on the crystal's structure and ground state.", "Only estimates put some other structures of this formula higher, so one may still be lower. They rest on stored DFT results in VASP's r²SCAN, shifted by a fit to the scale of our DFT code's r²SCAN. Only the shift depends on structures that a learned potential relaxed."]}, "run_times": {"this_property": ["Our DFT code, r²SCAN single point with electric field gradients (20 atoms, 120 k-points): 12 s on 16 vCPUs (AMD EPYC).", "Our DFT code, r²SCAN single point (20 atoms, 120 k-points): 13 s on 16 vCPUs (AMD EPYC).", "Together these used 6.7 vCPU-minutes."]}}